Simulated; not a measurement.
{"formula": "BaBi7Ti6O24", "space_group": "P1", "property": "relaxed structure and formation energy", "method": {"name": "r²SCAN", "program": "dft", "known_error": "On oxides and halides in our tests, it missed measured formation enthalpies by 0.07 eV per atom and volumes by 1% on average. Its competing phases and elements may have used any of our builds. Put on one zero, their energies agreed within 0.13 meV per atom in nine of ten, but about one magnetic run in fifty ended in another state."}, "notes": ["DFT took every step of the relaxation. No distortion of lower symmetry was looked for, except any that an order of spins or orbitals brings, so the crystal may be unstable against one.", "The values with spin–orbit coupling rest on a further run, with no atom moved and the spins started along c. All the others leave it out. In our tests on four compounds of Pb, formation energies lay 0.12 eV per atom below measured enthalpies on average without the coupling, and 0.03 below with it.", "The hull is built from a list of measured and predicted phases of these elements, in the same method. Most of those were relaxed by a learned potential and then loosely by DFT, which in a few left the potential's cell as it was.", "In our tests the cohesive energies of 22 transition metals missed by 0.4 eV per atom on average, and a compound carries its elements' errors in proportion.", "Without spin–orbit coupling, which lowers free atoms of Tl, Pb, Bi and Po, the cohesive energy is too high.", "A label such as Bi1 counts that element's sites, in the structure's order.", "Our list of phases has no other structure of this formula, so none was compared.", "r²SCAN can choose the wrong magnetic order, or give one to a crystal that really has none."], "caution": "Some of these results are doubtful; see the notes after them.", "values": {"formation_energy_eV_per_atom": -2.366, "energy_above_hull_meV_per_atom": 20, "cohesive_energy_eV_per_atom": 5.37, "band_gap_eV": 0.29, "gap_is_direct": false, "least_direct_gap_eV": 0.39, "density_g_per_cm3": 7.57, "volume_Å3_per_atom": 13.12, "magnetic_order": "ferromagnetic", "kind_of_order_is_decided_in_this_method": false, "net_moment_μB_per_formula_unit": 1.0, "formation_energy_with_spin_orbit_eV_per_atom": -2.277, "band_gap_with_spin_orbit_eV": 0.29, "dimensions_of_bonding": 3, "is_polar": true, "nearest_neighbours_Å": {"Ti–O": 1.74, "Bi–O": 2.18, "Ba–O": 2.7}, "neighbours": {"Ba": "11 O at 2.70 to 3.03 Å", "Bi1 and Bi2": "6 O at 2.20 to 2.76 Å [more O from 3.06 Å]", "Bi3": "6 O at 2.22 to 2.36 Å [1 more O at 3.00 Å]", "Bi4 and Bi5": "6 O at 2.18 to 2.63 Å", "Bi6": "7 O (6 at 2.20 to 2.49 and 1 at 2.99 Å) [2 more O at 3.29 to 3.35 Å]", "Bi7": "8 O at 2.30 to 2.84 Å [2 more O at 3.03 to 3.12 Å]", "Ti1 and Ti4": "5 O at 1.74 to 2.03 Å [TiO₅ square pyramid]", "Ti2, Ti3, Ti5 and Ti6": "6 O at 1.79 to 2.25 Å [TiO₆ octahedron, uneven bonds, angles 76 to 103°]", "O1, O12, O14 and O23": "1 Ti at 1.74 to 1.80 Å and 2 Bi at 2.45 to 2.76 Å", "O2 and O11": "2 Ti at 2.18 to 2.25 Å and 2 Bi at 2.26 to 2.31 Å", "O3": "2 Ti at 1.87 and 1.97 Å (152° apart) and 2 Bi at 2.57 and 2.99 Å", "O4, O6 and O19": "2 Ti at 1.83 to 2.03 Å (150 to 159° apart), 1 Bi at 2.39 to 2.63 Å and 1 Ba at 2.70 to 2.81 Å", "O5, O9, O17 and O21": "4 Bi at 2.20 to 2.50 Å", "O7": "2 Ti at 1.85 and 1.95 Å (165° apart) and 1 Ba at 2.88 Å", "O8, O18 and O20": "2 Ti at 1.90 to 2.08 Å, 1 Bi at 2.18 to 2.35 Å and 1 Ba at 2.74 to 3.03 Å", "O10": "2 Ti at 1.89 and 2.03 Å (154° apart) and 1 Bi at 2.33 Å", "O13 and O24": "1 Ti at 1.84 Å, 1 Bi at 2.31 to 2.33 Å (Ti–O–Bi 125 to 126°) and 2 Ba at 2.70 to 2.84 Å", "O15 and O22": "2 Ti at 1.95 to 2.13 Å and 2 Bi at 2.30 to 2.58 Å", "O16": "2 Ti at 1.98 and 2.12 Å and 2 Bi at 2.22 and 2.84 Å"}, "shortest_distances_of_other_pairs_Å": {"Bi–Ti": 3.15, "Ba–Ti": 3.4, "Bi–Bi": 3.67, "Ba–Bi": 3.68, "Ti–Ti": 3.71}, "lowest_mixture_of_other_formulas": [{"formula": "Bi4Ti3O12", "space_group": "Aea2", "share_of_atoms": 0.75, "formation_energy_eV_per_atom": -2.29, "structure_is_from": "the Materials Project"}, {"formula": "BaTiO3", "space_group": "R3m", "share_of_atoms": 0.102, "formation_energy_eV_per_atom": -3.408, "structure_is_from": "the Materials Project"}, {"formula": "BiO2", "space_group": "C2/c", "share_of_atoms": 0.079, "formation_energy_eV_per_atom": -1.1, "structure_is_from": "the Materials Project"}, {"formula": "Ba4Ti13O30", "space_group": "Cmce", "share_of_atoms": 0.069, "formation_energy_eV_per_atom": -3.389, "structure_is_from": "the Materials Project"}], "energy_above_that_mixture_meV_per_atom": 20}, "structure": {"cell": {"a": 5.39, "b": 5.407, "c": 17.317, "alpha": 99.02, "beta": 90.39, "gamma": 90.18}, "sites": [["Ba", "1a", 0.0038, -0.0096, -0.0021], ["Bi", "1a", 0.0101, 0.7908, 0.6893], ["Bi", "1a", 0.4817, 0.2895, 0.6898], ["Bi", "1a", 0.4819, 0.5859, 0.2638], ["Bi", "1a", 0.5123, 0.7045, 0.5396], ["Bi", "1a", 0.5247, 0.4523, 0.9695], ["Bi", "1a", 0.9723, 0.2062, 0.5395], ["Bi", "1a", 0.9887, 0.106, 0.2525], ["Ti", "1a", 0.0039, 0.425, 0.8539], ["Ti", "1a", 0.476, 0.1922, 0.3802], ["Ti", "1a", 0.4809, 0.0675, 0.1294], ["Ti", "1a", 0.4889, 0.9131, 0.8538], ["Ti", "1a", 0.9904, 0.5686, 0.1279], ["Ti", "1a", 0.988, 0.7039, 0.3809], ["O", "1a", 0.0132, 0.3707, 0.7524], ["O", "1a", 0.069, 0.6862, 0.253], ["O", "1a", 0.178, 0.0167, 0.3818], ["O", "1a", 0.1783, 0.291, 0.1349], ["O", "1a", 0.2361, 0.0196, 0.6171], ["O", "1a", 0.2392, 0.6915, 0.8822], ["O", "1a", 0.2677, 0.795, 0.12], ["O", "1a", 0.2508, 0.1978, 0.8856], ["O", "1a", 0.2509, 0.5196, 0.6174], ["O", "1a", 0.2811, 0.5102, 0.3768], ["O", "1a", 0.4134, 0.169, 0.2541], ["O", "1a", 0.4758, 0.8748, 0.7522], ["O", "1a", 0.5172, 0.0856, 0.0249], ["O", "1a", 0.5593, 0.2585, 0.482], ["O", "1a", 0.6942, 0.9124, 0.3441], ["O", "1a", 0.6971, 0.395, 0.1631], ["O", "1a", 0.7363, 0.0232, 0.6176], ["O", "1a", 0.7357, 0.1961, 0.8845], ["O", "1a", 0.734, 0.6798, 0.8816], ["O", "1a", 0.7715, 0.8879, 0.1486], ["O", "1a", 0.7498, 0.5233, 0.6175], ["O", "1a", 0.7572, 0.4292, 0.3458], ["O", "1a", 0.9219, 0.7587, 0.4834], ["O", "1a", 0.9192, 0.5044, 0.0227]], "relaxed_in": "r²SCAN", "before_relaxation": {"source": "a guess, made by putting other elements into another crystal's structure, and relaxing or resizing it with learned potentials", "space_group": "P1", "cell": {"a": 5.439, "b": 5.463, "c": 17.098, "alpha": 98.93, "beta": 90.31, "gamma": 90.42}, "sites": [["Ba", "1a", 0, 0, 0], ["Bi", "1a", 0.0119, 0.7748, 0.6891], ["Bi", "1a", 0.4754, 0.2755, 0.6893], ["Bi", "1a", 0.4842, 0.5859, 0.2557], ["Bi", "1a", 0.5173, 0.6859, 0.5365], ["Bi", "1a", 0.526, 0.4549, 0.9748], ["Bi", "1a", 0.9646, 0.1855, 0.5362], ["Bi", "1a", 0.9824, 0.0909, 0.2564], ["Ti", "1a", 0.005, 0.4359, 0.8586], ["Ti", "1a", 0.48, 0.1882, 0.3765], ["Ti", "1a", 0.4826, 0.0717, 0.1294], ["Ti", "1a", 0.4875, 0.9211, 0.8586], ["Ti", "1a", 0.9865, 0.5683, 0.1296], ["Ti", "1a", 0.9912, 0.6904, 0.3761], ["O", "1a", 0.0229, 0.3849, 0.7559], ["O", "1a", 0.0476, 0.6851, 0.2533], ["O", "1a", 0.1865, 0.0125, 0.3792], ["O", "1a", 0.2216, 0.3361, 0.1302], ["O", "1a", 0.2293, 0.0138, 0.6168], ["O", "1a", 0.2384, 0.7021, 0.8872], ["O", "1a", 0.2415, 0.8326, 0.1228], ["O", "1a", 0.2473, 0.2081, 0.8884], ["O", "1a", 0.2536, 0.5138, 0.6175], ["O", "1a", 0.2762, 0.5085, 0.3774], ["O", "1a", 0.4145, 0.174, 0.2528], ["O", "1a", 0.4661, 0.8832, 0.7558], ["O", "1a", 0.5172, 0.0768, 0.0207], ["O", "1a", 0.5598, 0.2643, 0.4818], ["O", "1a", 0.7052, 0.9308, 0.3455], ["O", "1a", 0.7215, 0.3703, 0.1573], ["O", "1a", 0.7309, 0.0173, 0.6176], ["O", "1a", 0.7323, 0.2076, 0.8845], ["O", "1a", 0.7338, 0.6907, 0.8819], ["O", "1a", 0.7495, 0.8724, 0.1495], ["O", "1a", 0.7518, 0.5166, 0.6174], ["O", "1a", 0.7565, 0.4323, 0.3453], ["O", "1a", 0.9156, 0.7646, 0.4819], ["O", "1a", 0.9207, 0.5135, 0.0207]]}}, "notes_on_the_results": {"notes": ["Another state ties with parallel spins, which are shown by convention.", "Through its 11 O, Ba shares faces with 1 Bi and 2 Ti, edges with 3 Bi and 6 Ti, and corners with 4 Ba and 1 Bi. Through its 6 to 8 O, each Bi shares faces with 0 to 1 Ba and 0 to 1 Ti, edges with 0 to 2 Ba, 0 to 6 Bi and 0 to 6 Ti, and corners with 0 to 1 Ba, 0 to 4 Bi and 1 to 3 Ti. Through its 5 to 6 O, each Ti shares faces with 0 to 1 Ba and 0 to 1 Bi, edges with 0 to 2 Ba and 2 to 3 Bi, and corners with 1 to 4 Bi and 4 to 5 Ti (Ti–O–Ti 140 to 165°).", "Started from a learned potential's guess instead, DFT ends with 8 of the 38 atoms over 0.15 Å from the places that are given, by up to 0.72 Å for O. That is 97 meV lower for all 38 atoms together, though on another k-mesh.", "The formation energy is relative to bcc Ba, rhombohedral Bi, ω-Ti (lower in r²SCAN than its usual form) and O₂ molecules.", "The relaxed crystal is itself among the listed phases, one built by analogy with a form of PrBi₇Ti₆O₂₄.", "The magnetic order is undecided, since the lowest states are too close to rank with confidence.", "The gap depends on the order: in r²SCAN and on the same k-points, another state, with opposed spins and no net moment, has a gap that is 0.17 eV wider.", "The band gap runs from the top of the valence bands at the zone-boundary point k = (0.5, −0.5, 0.5) in the majority spin to the bottom of the conduction bands at the zone-boundary point k = (0, 0, 0.5) in the other. The least direct gap within one spin lies at the zone-boundary point k = (0, 0, 0.5). Here k is in the reciprocal axes of the conventional cell.", "Spin–orbit coupling changes the gap by at most a third, and on average narrows the direct gaps by under a third of the least one, so the bands are taken not to be inverted by it. Its band edges weren't searched for again with spin–orbit coupling, so its gap with that may be too wide.", "In r²SCAN, a gap as narrow as this crystal's is often half the real one, or less."]}, "run_times": {"relaxation_and_ground_state": ["The learned potential PET-MAD, first guess at the structure, which DFT may not use (38 atoms): 21 s on 4 vCPUs (AMD EPYC).", "r²SCAN single point, 62 runs: from 23 s (38 atoms, 48 k-points, light settings) to 1.9 min (76 atoms, 30 k-points, spin-polarised, light settings) on 16 vCPUs, summing to 69 min.", "r²SCAN relaxation, 10 runs (spin-polarised): from 1.8 min (38 atoms, 84 k-points, 2 steps) to 7.0 min (38 atoms, 84 k-points, 15 steps) on 16 vCPUs (AMD EPYC), summing to 33 min.", "r²SCAN single point with band energies, 3 runs (38 atoms, spin-polarised): from 47 s (30 k-points, bands at 18 k-points) to 4.4 min (98 k-points, bands at 186 k-points) on 16 vCPUs (AMD EPYC), summing to 7.4 min.", "r²SCAN+SOC single point with band energies (38 atoms, 30 k-points, bands at 18 k-points): 2.2 min on 16 vCPUs (AMD EPYC).", "Together these used 30 vCPU-hours."]}}